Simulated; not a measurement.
{"formula": "BaHgSe2", "space_group": "Pmc2_1", "property": "the band gap in LAK, TASK, mTASK or HLE17, semilocal stand-ins for a hybrid", "method": {"name": "a meta-GGA made for gaps, starting from the crystal as relaxed in r²SCAN+rVV10", "program": "VASP 6.6.1", "settings": {"functional": "mTASK"}, "run_in": "mTASK", "in_general": "Each meta-GGA is self-consistent on the ground state's structure and magnetic order, without spin–orbit coupling. In our tests against measured gaps, mean errors for s–p semiconductors and wide-gap insulators were: TASK +0.1 and −0.5 eV, mTASK +0.4 and +0.5, LAK −0.2 and −2.4, HLE17 −0.3 and −1.7, and r²SCAN −0.6 and −2.5. All were low for oxides with empty d shells, and TASK averaged −0.7 in oxides and fluorides. VASP gives the levels, and our own scripts find the band edges. Any check in GPAW calls Libxc through a wrapper of our own for LAK and HLE17, and makes some of its PAW files afresh."}, "values": {"band_gap_in_mTASK_in_eV": 1.58, "excess_of_the_least_direct_gap_over_the_band_gap_in_mTASK_in_eV": 0.05}, "structure": {"cell": {"a": 4.374, "b": 14.906, "c": 7.608}, "sites": [["Ba", "2a", 0, 0.1012, 0], ["Ba", "2a", 0, 0.3916, 0.3201], ["Hg", "2b", 0.5, 0.1433, 0.5066], ["Hg", "2b", 0.5, 0.3515, 0.8395], ["Se", "2a", 0, 0.2263, 0.621], ["Se", "2b", 0.5, 0.0164, 0.2755], ["Se", "2b", 0.5, 0.2603, 0.1116], ["Se", "2b", 0.5, 0.4701, 0.6113]], "relaxed_in": "r²SCAN+rVV10", "starting_structure": "a measured one from the Crystallography Open Database"}, "notes_on_the_results": {"notes": ["Band gap in mTASK, by VASP, on the structure that r²SCAN+rVV10 gave: 1.58 eV, indirect, from a point near k = (0.05, 0, 0) to the zone-boundary point k = (0, 0.5, 0). At their nearest, the two edges' k-points lie 0.22 Å⁻¹ apart. The least direct gap is 1.63 eV, at the zone-boundary point k = (0, 0.5, 0). Here k is in the reciprocal axes of the conventional cell.", "Band gap in r²SCAN+rVV10 itself, by our DFT code in the ground state: 1.16 eV, indirect, from a point near k = (0.05, 0, 0) to the zone-boundary point k = (0, 0.5, 0)."]}, "run_times": {"this_calculation": ["VASP, mTASK ground state and band-edge search (16 atoms, 24 k-points): 12 min on 16 vCPUs (AMD EPYC)."]}}